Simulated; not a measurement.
{"formula": "Ca3CoIn3Sn2", "space_group": "P-62m", "property": "magnetic ground state among collinear orders", "method": {"name": "r²SCAN", "program": "dft", "known_error": "On metals of V to Ni other than oxides and halides in our tests, it told rightly whether a magnet has a net moment or is an antiferromagnet in 82 of 96, made strong magnets' net moments 14% too large on average, and gave moments to 13 of 22 that have no magnetic order. Its competing phases and elements may have used any of our builds. Put on one zero, their energies agreed within 0.13 meV per atom in nine of ten, but about one magnetic run in fifty ended in another state."}, "notes": ["The moments are spins alone, and a site's is that within a sphere whose radius is about 0.4 of its atom's shortest bond.", "The values with spin–orbit coupling rest on a further run, with no atom moved and the spins started along c. All the others leave it out.", "r²SCAN puts the magnetic metals Cr, Fe and Co too low in energy beside many of their compounds, so one that has been made can seem unstable, most of all where that element is among its competing phases.", "Plain r²SCAN's moments in the antiferromagnetic metals that we tested were about right where the measured ones are large, but 1 to 2 μB too high where those are about 2 μB or less. Plain r²SCAN also gives moments, small or large, to many metals that have no magnetic order."], "caution": "Some of these results are doubtful; see the notes after them.", "structure": {"cell": {"a": 8.078, "c": 3.939}, "sites": [["Ca", "3f", 0.3857, 0, 0], ["Co", "1a", 0, 0, 0], ["In", "3g", 0.7661, 0, 0.5], ["Sn", "2d", "1/3", "2/3", 0.5]], "relaxed_in": "r²SCAN", "starting_structure": "a calculated one from the Alexandria database"}, "values": {"magnetic_order": "antiferromagnetic", "kind_of_order_is_decided_in_this_method": true, "net_moment_μB_per_formula_unit": 0.0, "site_moments_μB": {"Co": [1.36, -1.36]}, "with_spin_orbit": {"sizes_of_spin_moments_μB": {"Co": 1.36}}, "without_it_on_the_same_k_points": {"sizes_of_spin_moments_μB": {"Co": 1.37}}, "list_of_orders": [{"order": "the ground state's order (spins opposed in all of the Co–Co pairs at 3.93 Å and 2/3 at 8.07 Å)", "energy_meV_per_magnetic_atom": -63}, {"order": "spins opposed in all of the Co–Co pairs at 3.93 Å and 1/3 at 8.07 Å", "energy_meV_per_magnetic_atom": -61}, {"order": "spins opposed in all of the Co–Co pairs at 3.93 Å and none at 8.07 Å", "energy_meV_per_magnetic_atom": -59}, {"order": "no moments", "energy_meV_per_magnetic_atom": 0}]}, "ground_state": {"method": "r²SCAN", "program": "dft", "energy_above_hull_meV_per_atom": 121}, "notes_on_the_results": {"notes": ["By their coarse meshes of k-points, the list's energies can be several meV off.", "Spins are opposed in all of the Co–Co pairs at 3.94 Å. The spins form alternating (101) layers, 3.4 Å apart. Only some starts reach its moments, and DFT often gives such a metal moments that the real one lacks, so this one's may not be real.", "This is the lowest state found from seven collinear starts. The list's distances and energies, per Co, are from rougher runs with fewer k-points, on the structure relaxed from parallel spins. With the two compared states relaxed and with the full k-points, this state lies 80 meV per Co below the state without moments. The list leaves out further states, from +95 up."]}}